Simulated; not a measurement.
{"formula": "C10H12N2O2", "space_group": "P2_1", "property": "effective masses", "method": {"name": "r²SCAN+rVV10 without spin–orbit coupling or phonons, as the bare bands' conductivity masses, averaged over each edge's carriers at 300 K", "program": "The DFT code and BoltzTraP2 26.3.1"}, "notes": ["A carrier's mass is the harmonic mean over directions.", "The distance to the next band is the least at one k-point, among the states within 0.1 eV of the edge.", "A density-of-states mass gives the effective density of states at 300 K, and can lie under the conductivity mass where a band isn't parabolic.", "Values are capped at 50 mₑ. A heavier mass is only rough, and the interpolation's noise can make it far too light.", "Coordinates of k are in the reciprocal axes of the conventional cell.", "The remaining notes are on the crystal's structure and ground state.", "In a crystal of molecules, the gap in r²SCAN+rVV10 was typically 35 to 45% narrower than by G₀W₀ in our tests."], "values": {"electron_mass_mₑ": 16, "electron_masses_by_direction_mₑ": {"along b": 9.8, "at 3° from a": 14, "at 3° from the normal to the ab plane": "over 50"}, "electron_density_of_states_mass_mₑ": 9.1, "effective_density_of_conduction_states_at_300_K_per_cm3": 6.9e+20, "conduction_bottom_at": "zone-boundary point k = (0.5, 0, −0.5)", "distance_to_the_next_conduction_band_eV": 0.0, "hole_mass_mₑ": 3.3, "hole_masses_by_direction_mₑ": {"at 20° from a": 2.6, "along b": 3.7, "at 14° from [101]": 3.9}, "hole_density_of_states_mass_mₑ": 2.9, "effective_density_of_valence_states_at_300_K_per_cm3": 1.2e+20, "valence_top_at": "zone-boundary point k = (0.5, 0, 0)", "distance_to_the_next_valence_band_eV": 0.06}, "structure": {"cell": {"a": 8.095, "b": 5.853, "c": 9.375, "beta": 101.93}, "sites": [["C", "2a", 0.0259, 0, 0.2333], ["C", "2a", 0.0456, 0.815, 0.1407], ["C", "2a", 0.1441, 0.7319, 0.6359], ["C", "2a", 0.1797, 0.8169, 0.0706], ["C", "2a", 0.2496, 0.699, 0.5216], ["C", "2a", 0.2573, 0.3734, 0.7446], ["C", "2a", 0.2677, 0.1668, 0.1881], ["C", "2a", 0.2935, -0.0018, 0.0912], ["C", "2a", 0.3578, 0.355, 0.6254], ["C", "2a", 0.3865, 0.3603, 0.2236], ["H", "2a", 0.0413, 0.1726, 0.8758], ["H", "2a", 0.0268, 0.8174, 0.5871], ["H", "2a", 0.1747, 0.6099, 0.4265], ["H", "2a", 0.1959, 0.6759, -0.0003], ["H", "2a", 0.2136, 0.8385, 0.725], ["H", "2a", 0.224, 0.2009, 0.7714], ["H", "2a", 0.2892, 0.8645, 0.4863], ["H", "2a", 0.2854, 0.2587, 0.5324], ["H", "2a", 0.3359, 0.4487, 0.8432], ["H", "2a", 0.3697, 0.4602, 0.3197], ["H", "2a", 0.3977, 0.0077, 0.0357], ["H", "2a", 0.4763, 0.2669, 0.6674], ["O", "2a", 0.3998, 0.573, 0.5759], ["O", "2a", 0.4925, 0.4109, 0.1543], ["N", "2a", 0.1059, 0.5109, 0.6946], ["N", "2a", 0.1389, 0.1701, 0.2577]], "relaxed_in": "r²SCAN+rVV10", "starting_structure": "a measured one from the Crystallography Open Database"}, "ground_state": {"method": "r²SCAN+rVV10", "program": "dft", "energy_above_hull_meV_per_atom": 227, "magnetic_order": "none"}, "notes_on_the_results": {"notes": ["Electrons, whose edge lies at the zone-boundary point k = (0.5, 0, −0.5): 9.79 mₑ along b, 13.9 at 3° from a and 76 at 3° from the normal to the ab plane, with a harmonic mean of 16.1. Their density-of-states mass, with all bands and valleys, is 9.09 mₑ. At the edge's own wavevector, the next band lies 0.23 eV higher. Among the states within 0.1 eV of the edge, that vertical distance falls to zero.", "The remaining notes are on the crystal's structure and ground state.", "Its volume ends 5% smaller than in the measured structure from which it began. The calculation leaves out thermal and zero-point expansion."], "on_the_method": {"known_error": "We have no test on crystals of molecules or on bands as narrow as its electrons' and holes', whose masses depend strongly on the functional, and whose real carriers often hop as small polarons."}}, "run_times": {"this_property": ["r²SCAN+rVV10 single point with band energies, 5 runs (52 atoms, 24 k-points): from 8 s (bands at 5 k-points) to 94 s (bands at 320 k-points) on 16 vCPUs, summing to 3.6 min.", "BoltzTraP2, band interpolation and Boltzmann transport (52 atoms, 4 bands, 227 irreducible k-points): 3 s on 4 vCPUs (AMD EPYC).", "Together these used 58 vCPU-minutes."]}}